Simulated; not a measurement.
{"formula": "Ag2CrO4", "space_group": "Pnma", "property": "relaxed structure and ground state", "method": {"name": "vdW-DF-cx", "program": "VASP 6.6.1", "in_general": "The crystal is relaxed with density functional theory in VASP, a plane-wave PAW code, using vdW-DF-cx, a nonlocal van der Waals functional, with spin. DFT starts from a learned potential's guess (PET-MAD or PET-OMat) where that lies near the starting structure, and from the starting structure too where the guess goes far. A few collinear magnetic orders are tried wherever a moment survives, and the relaxation keeps the starting symmetry unless such an order lowers it. All this is at 0 K, for perfectly ordered crystals, without zero-point energy, spin–orbit coupling or a Hubbard U. VASP gives the energies, forces and stresses, and our own optimiser moves the atoms and the cell, with the stress corrected for the finite cutoff."}, "structure": {"cell": {"a": 9.915, "b": 6.907, "c": 5.508}, "sites": [["Ag", "4a", 0, 0, 0], ["Ag", "4c", 0.1369, 0.25, 0.5091], ["Cr", "4c", 0.3173, 0.25, 0.0248], ["O", "4c", 0.1502, 0.25, 0.0832], ["O", "4c", 0.3495, 0.25, 0.7295], ["O", "8d", 0.1145, 0.554, 0.6513]], "relaxed_in": "vdW-DF-cx", "starting_structure": "a measured one from the Crystallography Open Database", "before_relaxation": {"space_group": "Pnma", "cell": {"a": 10.063, "b": 7.029, "c": 5.54}, "sites": [["Ag", "4a", 0, 0, 0], ["Ag", "4c", 0.134, 0.25, 0.4967], ["Cr", "4c", 0.3161, 0.25, 0.0161], ["O", "4c", 0.1506, 0.25, 0.0677], ["O", "4c", 0.3502, 0.25, 0.7211], ["O", "8d", 0.1155, 0.5647, 0.6417]]}}, "values": {"volume_Å3_per_atom": 13.47, "density_g_per_cm3": 5.84, "formation_energy_eV_per_atom": -1.096, "band_gap_eV": 1.18, "least_direct_gap_eV": 1.27, "magnetic_order": "none"}, "measured": ["Measured at an unlisted temperature: a = 10.063 Å, b = 7.029 Å and c = 5.540 Å (Hackert and Jacobson, Journal of Solid State Chemistry, 1971; COD 1509782). The relaxed volume is 3.7% smaller. In the measured cell, the relaxed fractional coordinates put every atom within 0.10 Å of its measured place."], "notes_on_the_results": {"notes": ["Relaxed Ag₂CrO₄: space group Pnma, 28 atoms in the primitive cell, 13.47 Å³ per atom, 5.84 g/cm³", "Neighbours: Ag1 has 6 O (2 at 2.26, 2 at 2.33 and 2 at 2.61 Å) [AgO₆ octahedron, uneven bonds]. Ag2 has 6 O (4 at 2.25 to 2.43 and 2 at 2.97 Å) [2 more O at 3.16 to 3.19 Å]. Cr has 4 O (1 at 1.66, 2 at 1.67 and 1 at 1.69 Å) [CrO₄ tetrahedron]. O1 has 1 Cr at 1.69 Å and 3 Ag (2 at 2.33 and 1 at 2.35 Å). O2 has 1 Cr at 1.66 Å and 3 Ag (1 at 2.43 and 2 at 2.61 Å). O3 has 1 Cr at 1.67 Å and 3 Ag (1 at 2.25, 1 at 2.26 and 1 at 2.97 Å). The shortest Ag–Cr distance is 3.17 Å and Ag–Ag 3.45 Å.", "DFT ends in this structure both from the starting structure and from a learned potential's guess.", "Formation energy: −1.096 eV per atom, from fcc Ag (space group Fm-3m), antiferromagnetic bcc Cr (space group Im-3m) and O₂ molecules.", "Magnetism: no moments. No lower state came from starting with parallel or opposed spins.", "Band gap (vdW-DF-cx): 1.18 eV, indirect, from Γ to the zone-boundary point k = (0, 0.5, 0.5). The least direct gap is 1.27 eV, at a point near k = (0, 0, 0.28). Here k is in the reciprocal axes of the conventional cell."]}, "run_times": {"this_calculation": ["The learned potential PET-OMat, first guess at the structure, which DFT may not use (28 atoms): 11 s on 4 vCPUs (AMD EPYC).", "VASP, vdW-DF-cx single point, 5 runs (28 atoms): from 1.8 min (18 k-points, light settings) to 6.8 min (18 k-points, spin-polarised, light settings) on 32 vCPUs (AMD EPYC), summing to 21 min.", "The learned potential PET-OMat, finite-difference Hessian to precondition DFT's relaxation, 2 runs (28 atoms): 9 to 18 s each on 4 vCPUs.", "VASP, vdW-DF-cx relaxation, 2 runs (28 atoms, 5 steps): 8.0 min (12 k-points) and 10 min (18 k-points) on 32 vCPUs.", "VASP, vdW-DF-cx single point with band energies (28 atoms, 24 k-points, bands at 71 k-points): 12 min on 32 vCPUs (AMD EPYC).", "Together these used 28 vCPU-hours."]}}